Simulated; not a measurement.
{"formula": "ZrRuP", "space_group": "P-62m", "property": "surface energy and work function", "of": {"face": "(0 0 0 1)", "terminations": ["Ru3P2, with Zr3P at 1.91 Å beneath it as cut", "Zr3P, with Ru3P2 at 1.90 Å beneath it as cut"]}, "method": {"name": "r²SCAN on a slab", "program": "dft", "known_error": "In our r²SCAN tests, work functions were 0.2 eV too low on average and up to 0.7 (37 faces of 16 crystals), and five elements' mean surface energies within 21% of measurement; compounds' are untested."}, "notes": ["The surface stress is rough: in our test on one face of a metal, it went from 0.8 to 1.9 N/m with the mesh and the thickness.", "The cut breaks 25.0 Zr–Ru (2.90 to 3.01 Å), 16.7 Zr–P (2.72 Å) and 8.3 Ru–P (2.47 Å) bonds per nm², for the two new faces together.", "The slab's two sides differ, so its energy and stress are their means, and any pair of numbers is in the order of the terminations.", "The slab is bare and stoichiometric. A learned potential (PET-OMat) chose its cut and starting positions, from which r²SCAN relaxed it, with its middle held. A reconstruction may have been missed, and no other thickness was tried.", "The remaining notes are on the crystal's structure and ground state.", "A real form can lie above another if it is made at high pressure or temperature. DFT can also misrank two forms, as r²SCAN puts rutile above anatase, and hcp Co above bcc."], "caution": "The crystal's structure or ground state is in some doubt; see the notes after the results.", "values": {"mean_surface_energy_J_per_m2": 2.48, "work_function_eV": [4.92, 4.09], "mean_tensile_surface_stress_averaged_over_directions_N_per_m": 1.0, "outer_atoms_move_out_from_slab_middle_A": [{"Ru": -0.22, "P": 0.08}, {"Zr": -0.13, "P": 0.08}]}, "structure": {"cell": {"a": 6.443, "c": 3.811}, "sites": [["Zr", "3f", 0.4165, 0, 0], ["Ru", "3g", 0.7552, 0, 0.5], ["P", "1a", 0, 0, 0], ["P", "2d", "1/3", "2/3", 0.5]], "relaxed_in": "r²SCAN", "starting_structure": "a calculated one from the Materials Project", "slab": {"atoms": 27, "thickness_A": 11.4, "surface_cell": {"a": 6.44, "b": 6.44, "gamma": 120.0}}}, "ground_state": {"method": "r²SCAN", "program": "dft", "energy_above_hull_meV_per_atom": 17, "magnetic_order": "none"}, "notes_on_the_results": {"notes": ["The remaining notes are on the crystal's structure and ground state.", "The crystal lies 17 meV per atom above another structure of this formula, one from the Materials Project in space group Pnma."]}, "run_times": {"this_property": ["The learned potential PET-OMat, first guess at the structure, which DFT may not use (9 atoms): 7 s on 4 vCPUs (Intel Xeon).", "The learned potential PET-OMat, screening and relaxations of candidate slabs, 3 runs (at most 112 atoms): from 26 s (1 face) to 6.7 min (11 faces) on 16 vCPUs (AMD EPYC), summing to 8.1 min.", "r²SCAN relaxation in a fixed cell (45 atoms, 25 k-points, cell with vacuum, 7 steps): 6 s on one H100 GPU.", "r²SCAN relaxation in a fixed cell, 2 runs (27 atoms, cell with vacuum): 42 s (60 k-points, 7 steps) and 49 s (36 k-points, 6 steps) on 16 vCPUs.", "r²SCAN single point, 3 runs (cell with vacuum): from 18 s (27 atoms, 81 k-points) to 46 s (27 atoms, 135 k-points) on 16 vCPUs (AMD EPYC), summing to 1.8 min.", "r²SCAN single point, 3 runs (9 atoms): from 22 s (1,458 k-points) to 98 s (1,728 k-points) on 4 vCPUs, summing to 3.1 min.", "Together these used 3.3 vCPU-hours and 6 s of an H100.", "These runs were for 3 cuts of its faces together."]}}